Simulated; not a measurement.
{"formula": "Dy", "space_group": "P6_3/mmc", "property": "sound speeds, the Debye temperature, and rough estimates of the thermal conductivity", "method": {"name": "Christoffel's equation for sound, starting from the crystal as relaxed in LDA", "program": "dft", "run_in": "LDA", "by_quantity": ["Debye temperature, longitudinal speed of sound, transverse speed of sound: LDA, from the elastic constants"], "in_general": "The elastic constants, from strained cells in the ground state's own method, give the speeds and the Debye temperature. Cahill's model gives the conductivity of a glass, and Slack's formula a rough one for the crystal, with no scattering calculated and the anharmonicity guessed from Poisson's ratio. In our test on 51 measured crystals, with r²SCAN's elastic constants, Slack's was typically off by a factor of 2.6, either way. The ground state's own program gives the stresses. Our own scripts fit the elastic constants to them, and apply the published formulas.", "caveats": ["Our PAW files hold the 4f electrons of Dy in the core, as those of a trivalent ion, so its 4f moments and levels are left out unless a method treats that shell by name."]}, "values": {"longitudinal_sound_speed_of_a_polycrystal_in_km/s": 2.93, "shear_sound_speed_of_a_polycrystal_in_km/s": 1.66, "Debye_mean_of_the_sound_speeds_in_km/s": 1.84, "highest_sound_speed_in_any_direction_in_km/s": 3.11, "lowest_sound_speed_in_any_direction_in_km/s": 1.56, "acoustic_impedance_of_a_polycrystal_in_MRayl": 27.9, "Debye_temperature_from_the_elastic_constants_in_K": 180, "least_lattice_thermal_conductivity_at_300_K_by_Cahill's_model_in_W/(m_K)": 0.36, "lattice_thermal_conductivity_at_300_K_by_Slack's_formula_in_W/(m_K)": null}, "structure": {"cell": {"a": 3.465, "c": 5.455}, "sites": [["Dy", "2c", "1/3", "2/3", 0.25]], "relaxed_in": "LDA", "starting_structure": "a measured one from the Crystallography Open Database"}, "notes_on_the_results": {"notes": ["Sound, from the elastic constants by the DFT code's LDA: in a polycrystal 2.93 km/s lengthwise and 1.66 in shear, from a bulk modulus of 46.9 GPa, a shear modulus of 26.1 GPa and a density of 9.52 g/cm³. Its acoustic impedance is 27.9 MRayl.", "The three waves' speeds in km/s are 2.92, 1.73 and 1.56 along a; 3.11, 1.56 and 1.56 along c. Over all directions they range from 1.56 to 3.11.", "Debye temperature: 180 K, from a mean speed of 1.84 km/s, which is over the single crystal's directions and weights the slowest waves most.", "Cahill's model gives 0.36 W/(m K) at 300 K for the conductivity that its lattice would have as a glass, which is roughly the least that it could have.", "In LDA it is a metal, whose electrons carry and scatter heat, so Slack's estimate is left out."]}, "run_times": {"this_calculation": ["LDA relaxation in a fixed cell for the elastic constants, 2 runs (2 atoms, 8,640 k-points, 1 step): 6 s each on 4 vCPUs (Intel Xeon).", "LDA relaxation in a fixed cell for the elastic constants, 2 runs (2 atoms, 8,640 k-points): 12 s (3 steps) and 28 s (4 steps) on 16 vCPUs.", "Together these used 11 vCPU-minutes."]}}